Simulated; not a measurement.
{"formula": "NaCaBiCl6", "space_group": "P-31c", "property": "spin–orbit splittings at the band edges", "method": {"name": "r²SCAN with spin–orbit coupling", "program": "dft", "known_error": "In our tests on 11 semiconductors with no atom heavier than tellurium, r²SCAN's split-off energies were typically 5% under the measured ones (in Carrier and Wei, arXiv:cond-mat/0403409), while its gaps are usually too narrow, and its spin splittings have had only one test against measurement (Sakano et al., arXiv:1205.3005)."}, "notes": ["The bands, and so the gap, were made self-consistent with spin–orbit coupling, with no atom moved.", "The crystal has an inversion, which with time reversal keeps every level twofold, so no band's spins are split.", "Coordinates of k are in the reciprocal axes of the conventional cell.", "The remaining notes are on the crystal's structure and ground state.", "Without spin–orbit coupling, the gap in r²SCAN+rVV10 of a compound of Pb, Bi or Po can be far wider than the real one, as it is in PbTe and Bi₂Te₃.", "With spin–orbit coupling a gap in r²SCAN+rVV10 is usually too narrow, so it needn't be nearer the real one than the gap without."], "structure": {"cell": {"a": 6.937, "c": 11.981}, "sites": [["Na", "2b", 0, 0, 0], ["Ca", "2c", "1/3", "2/3", 0.25], ["Bi", "2d", "2/3", "1/3", 0.25], ["Cl", "12i", 0.0006, 0.3448, 0.6251]], "relaxed_in": "r²SCAN+rVV10", "starting_structure": "a calculated one from the Alexandria database"}, "values": {"r²SCAN_gap_without_the_coupling_eV": 4.55, "r²SCAN_gap_with_the_coupling_eV": 3.48, "valence_top_at": "near k = (0.33, −0.17, 0.17)", "conduction_bottom_at": "Γ", "valence_spin_splitting_meV": 0, "valence_spin_splitting_coefficient_α_eV_Å": 0, "conduction_spin_splitting_meV": 0, "conduction_spin_splitting_coefficient_α_eV_Å": 0}, "ground_state": {"method": "r²SCAN+rVV10", "program": "dft", "energy_above_hull_meV_per_atom": 8, "magnetic_order": "none"}, "notes_on_the_results": {"notes": ["Without the coupling, neither edge is a threefold level that lies clear of the other bands, so no split-off energy is given."]}, "run_times": {"this_property": ["r²SCAN single point, 2 runs (18 atoms): 15 s (32 k-points) and 22 s (81 k-points) on 4 vCPUs (Intel Xeon).", "r²SCAN single point with band energies, 2 runs (18 atoms, 32 k-points): 13 s (bands at 21 k-points) and 17 s (bands at 25 k-points) on 16 vCPUs (Intel Xeon).", "r²SCAN+SOC single point with band energies (18 atoms, 32 k-points, with a search for the band edges over many further k-points): 31 s on 16 vCPUs (Intel Xeon).", "Together these used 19 vCPU-minutes."]}}